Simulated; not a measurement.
{"formula": "C13H12F3IN2", "space_group": "P-1", "property": "refractive index and optical absorption", "method": {"name": "r²SCAN+rVV10 by independent particles, moved to HSE06's gap, without excitons, local fields, phonons or spin–orbit coupling", "program": "dft", "known_error": "In our tests on three crystals of molecules or rare-gas atoms the refractive index was 6 to 9% too high, partly because their relaxed cells are denser than the measured ones."}, "notes": ["Local fields, which are strong in a molecule or a molecular ion, would lower the index most along its bonds, and can halve the birefringence. If p, d or f levels of I form a band edge, spin–orbit coupling mixes them, which can brighten a weak or forbidden transition, though not one that parity forbids, and can shrink the spread between polarisations.", "The onsets rest on HSE06's gap, which is too narrow in such crystals, and leave out excitons, which lower a real edge and so take back much of that error, or reverse it. In our two tests, that gap lay 0.3 and 0.4 eV above the measured edge of absorption.", "Coordinates of k are in the reciprocal axes of the conventional cell.", "The remaining notes are on the crystal's structure and ground state.", "In a crystal of molecules, the gap in r²SCAN+rVV10 was typically 35 to 45% narrower than by G₀W₀ in our tests."], "values": {"refractive_index_at_long_wavelengths": 1.78, "electronic_permittivity": 3.18, "refractive_index_at_589_nm": 1.83, "refractive_index_at_589_nm_by_polarisation": {"at 29° from b": 1.63, "at 52° from c": 1.78, "at 31° from a": 2.07}, "birefringence_at_long_wavelengths": 0.386, "birefringence_at_589_nm": 0.441, "abbe_number": 22, "onset_of_direct_absorption_at_1_per_μm_eV": 4.43, "onset_above_band_gap_eV": 0.05, "onset_of_direct_absorption_at_10_per_μm_eV": 4.53, "direct_absorption_at_589_nm_per_μm": 0, "efficiency_of_an_ideal_solar_cell_0.5_μm_thick_by_direct_absorption_percent": 0.0}, "structure": {"cell": {"a": 7.228, "b": 9.194, "c": 10.394, "alpha": 73.44, "beta": 83.01, "gamma": 79.34}, "sites": [["C", "2i", -0.0034, 0.3697, 0.1903], ["C", "2i", 0.0215, 0.6861, 0.381], ["C", "2i", 0.0445, 0.1997, 0.8892], ["C", "2i", 0.0412, 0.0967, 0.2865], ["C", "2i", 0.0825, 0.7616, 0.7345], ["C", "2i", 0.1405, 0.763, 0.1482], ["C", "2i", 0.1709, 0.7072, 0.284], ["C", "2i", 0.1613, 0.2769, 0.6588], ["C", "2i", 0.1839, 0.3528, 0.1435], ["C", "2i", 0.1962, 0.219, 0.7931], ["C", "2i", 0.2269, 0.0938, 0.2356], ["C", "2i", 0.3403, 0.8903, 0.6112], ["C", "2i", 0.3868, 0.6047, 0.7075], ["H", "2i", -0.0074, -0.0099, 0.3412], ["H", "2i", 0.0712, 0.1547, 0.9948], ["H", "2i", 0.0863, 0.5166, 0.8309], ["H", "2i", 0.2449, 0.4533, 0.0848], ["H", "2i", 0.261, 0.9528, 0.5232], ["H", "2i", 0.3224, 0.9849, 0.2518], ["H", "2i", 0.3403, 0.1908, 0.822], ["H", "2i", 0.3418, 0.5312, 0.6549], ["H", "2i", 0.3369, 0.9677, 0.6748], ["H", "2i", 0.3892, 0.5448, 0.8147], ["H", "2i", 0.4861, 0.858, 0.5768], ["H", "2i", 0.4703, 0.3769, 0.3305], ["N", "2i", 0.2647, 0.7524, 0.6855], ["N", "2i", 0.3014, 0.2183, 0.1648], ["I", "2i", 0.3755, 0.7832, 0.0051], ["F", "2i", 0.0537, 0.6323, 0.511], ["F", "2i", 0.3034, 0.2979, 0.5628], ["F", "2i", 0.3451, 0.674, 0.3272]], "relaxed_in": "r²SCAN+rVV10", "starting_structure": "a measured one from the Crystallography Open Database"}, "ground_state": {"method": "r²SCAN+rVV10", "program": "dft", "energy_above_hull_meV_per_atom": 329, "magnetic_order": "none"}, "notes_on_the_results": {"notes": ["Every transition is moved up by 0.79 eV, which makes the least direct gap 4.43 eV, as in HSE06. The band gap in HSE06 is 4.38 eV, and without phonons nothing is absorbed between the two.", "The transition across r²SCAN+rVV10's least direct gap, at a point near k = (0.39, 0.2, −0.19), is weak: its Kane energy 2|p|²/m is 0.04 eV, as a mean over polarisations. The first transition at that point whose mean Kane energy is 1 eV or more lies 0.46 eV higher.", "Some polarisation reaches 1 per μm at 4.43 eV, and at 4.54 eV all of them do, a spread of 0.11 eV. The first polarisation lies at 39° from c and the last at 27° from c, 63° apart.", "Up to 11 eV, the mean ε₂, smoothed by 0.1 eV, has peaks of 3.3 at 4.9 eV, 5.9 at 6.2 eV, 1.2 at 7.5 eV and 1.8 at 8.8 eV."]}, "run_times": {"this_property": ["HSE06 single point with band energies (62 atoms, 8 k-points, bands at 7 k-points): 20 s on 32 vCPUs (AMD EPYC).", "r²SCAN+rVV10 single point with independent-particle optics (62 atoms, 24 k-points, 266 bands, k·p interpolation between the k-points): 60 s on 16 vCPUs (Intel Xeon).", "r²SCAN+rVV10 single point with independent-particle optics (62 atoms, 24 k-points, 1 k-point for the optics, 95 empty bands): 40 s on 16 vCPUs (Intel Xeon).", "Together these used 37 vCPU-minutes."]}}